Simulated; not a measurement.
{"formula": "YbNiGa2", "space_group": "Cmcm", "property": "optical response and colour of a metal", "method": {"name": "r²SCAN", "program": "dft", "known_error": "In our tests on 21 metals, its reflectance near 633 nm missed the measured one by 4 percentage points in the median, but by 19 to 28 in copper, TiN and AuAl₂, and in an earlier test by 38 in VN."}, "notes": ["The spectrum is that of independent particles, without local fields or spin–orbit coupling. The free electrons' damping isn't calculated, but taken as 0.1 eV. The transitions between bands are smeared by 0.1 eV, and their lifetimes, which would smooth peaks and dips, are left out.", "A reflectance is a flat surface's at normal incidence, and the colour is that of its mirror reflection in daylight. They and ε are means over polarisations. The film is free-standing and has that mean ε, and the sunlight is AM1.5G. The sphere is far smaller than the wavelength, and a value for a range is a mean over photon energy.", "Correlation, which makes the electrons of a narrow f band heavier, is left out, so the real plasma energies are probably lower. r²SCAN misplaces the f levels of Yb, so the transitions from or to them are unreliable.", "The lowest plasmon is taken as the first energy at which ε₁ rises through zero with an ε₂ under 2, or under 5 if that zero is sharp. The strongest peak of energy loss can lie far higher. Over 8 eV ε₁ often grazes zero, so the plasmon can be many eV wide, and another zero could have counted. Its energy hasn't been tested against measurement.", "The remaining notes are on the crystal's structure and ground state.", "One compound that might be among its lowest competing phases, Yb₂Ni₅Ga₅ (structure by analogy, space group Pm, with 36 atoms in its primitive cell), went uncalculated, so the energy above the hull may be too low.", "r²SCAN binds trivalent Yb too weakly, by about 0.6 eV for each Yb atom beyond its usual error, and divalent YbCl₂ by 0.4, in our tests against measurement. It also puts Yb's filled 4f levels too high, which narrows the gap of a compound of divalent Yb or closes it."], "caution": "The crystal's structure or ground state is in some doubt; see the notes after the results.", "values": {"unscreened_plasma_energy_of_free_electrons_eV": 4.03, "least_unscreened_plasma_energy_over_polarisations_eV": 3.45, "polarisation_of_plasmon_and_onset": "along a", "lowest_plasmon_eV": 14.27, "interband_onset_eV": null, "reflectance_percent": {"450 nm": 47, "550 nm": 52, "633 nm": 54, "650 nm": 55}, "permittivity_at_633_nm": {"ε1": -2.2, "ε2": 15}, "interband_ε2": {"0.5 eV": 87, "0.75 eV": 46, "1 eV": 30, "1.25 eV": 26, "1.5 eV": 21, "2 eV": 15, "3 eV": 13, "5 eV": 7.3}, "plasmonic_quality_−ε1/ε2_at_633_nm": 0.15, "colour_CIELAB": {"L*": 77, "a*": -1, "b*": 4, "C*": 4}, "sunlight_absorbed_by_an_opaque_piece_percent": 40, "daylight_through_a_10_nm_film_percent": 28, "width_of_hyperbolic_range_eV": 0.0, "absorption_of_a_small_sphere_in_water_um2_per_um3": {"400 to 700 nm": 18, "700 to 1350 nm": 5.7}, "mean_interband_ε2_from_800_to_2500_nm": 39}, "structure": {"cell": {"a": 4.004, "b": 10.097, "c": 6.781}, "sites": [["Yb", "4c", 0, 0.0611, 0.25], ["Ni", "4c", 0, 0.7842, 0.25], ["Ga", "8f", 0, 0.3451, 0.0552]], "relaxed_in": "r²SCAN", "starting_structure": "a calculated one from the Materials Project"}, "ground_state": {"method": "r²SCAN", "program": "dft", "energy_above_hull_meV_per_atom": 0, "magnetic_order": "none"}, "notes_on_the_results": {"notes": ["The free electrons' plasma energy is 4.03 eV (4.4 along a, 3.5 along b and 4.1 along c). The plasmon is given for light polarised along a, where the crystal conducts best. That polarisation's ε₁ first rises through zero at 3.30 eV, but with an ε₂ of 8.6 that is too damped to count as a plasmon. The lowest zero that is sharp, or has little loss, is the plasmon at 14.27 eV.", "For light polarised along a, the ε₂ of the transitions between bands is already over 1 at 0.3 eV, the lowest energy that is looked at, so no onset is given. A clear window, in which it stays under 1 just above the plasmon, is looked for only where the plasmon lies under 5 eV.", "At 633 nm, by axis, ε is −4.2 + 13i along a, 2.9 + 20i along b and −5.4 + 13i along c. Depending on the polarisation, it reflects 54% along a, 51% along b and 57% along c, a contrast of 6 points.", "The absorption of a small sphere of it in water has no strong, clear peak between 0.5 and 5 eV, but rises to 67 μm² per μm³ by 5 eV. The sphere's plasmon needs ε₁ near −3.5 and a small ε₂.", "From 2.59 eV to 3.94 eV, ε₁ is negative for one polarisation and positive for another, and that is the widest of several such stretches. But to count as hyperbolic it has to be larger in size than ε₂ in both, and no such range is 0.05 eV wide. Within that stretch it comes nearest at 2.75 eV, where ε is −2.1 + 12i along a, −3.9 + 14i along b and 2.8 + 10i along c.", "The remaining notes are on the crystal's structure and ground state.", "Learned potentials relaxed some other structures of this formula and put them higher, and DFT didn't calculate them, so one may still be lower.", "Spin–orbit coupling takes the ground state's density of states at the Fermi level from 0.90 to 1.93 per eV per atom. So large a change may come from a sharp peak, and is then unreliable."]}, "run_times": {"this_property": ["r²SCAN single point with independent-particle optics (8 atoms, 540 k-points, 61 empty bands): 39 min on 4 vCPUs (AMD EPYC)."]}}